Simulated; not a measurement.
{"formula": "KNaSiF6", "space_group": "Pnma", "property": "orbital make-up of the electronic states", "method": {"name": "r²SCAN, with Löwdin's projections of the states", "program": "our DFT code", "known_error": "In our tests on 61 crystals, our DFT code and VASP agreed within 0.05 eV on a centre and 1 point on a share nine times in ten, but another choice of orbitals often changes a share by 10 to 60% of itself, and typically moves a centre by 0.1 eV, or by 0.3 for an early metal's d and 0.7 for a metal's p."}, "notes": ["Our DFT code projects the states on free atoms' orbitals, made orthogonal by Löwdin's method, and our own script averages over energy, so counts and shares are approximate.", "A shell's centre is the mean energy of the middle 80% of its filled states, over all its element's atoms, and its marks are the means around their 10% and 90% points. Its count includes its share of the bonds, so a formally empty shell has one too.", "What a shell has below the lowest energy that is counted, as in the 2s bands of N, O and F, is left out, so its count can be short.", "Energies are from the valence-band top, and states are counted down to −12 eV, or −17 for K 3p. A shell may have gaps between its marks, so its centre is a mean and needn't be a level. Weight in a distant band can pull a mark far out, and the centre too.", "The shares of the highest filled and the lowest empty state are means over any states that are degenerate with them. Those within 0.3 eV can differ, since a flatter band nearby can outweigh that state.", "The remaining notes are on the crystal's structure and ground state.", "The gap of a halide in r²SCAN is typically 25 to 35% too narrow, by our tests."], "caution": "Some of these results are doubtful; see the notes after them.", "structure": {"cell": {"a": 9.34, "b": 5.397, "c": 9.606}, "sites": [["K", "4c", 0.0216, 0.25, 0.1744], ["Na", "4c", 0.3754, 0.25, 0.9486], ["Si", "4c", 0.2298, 0.25, 0.5781], ["F", "4c", 0.1096, 0.25, 0.4424], ["F", "4c", 0.3479, 0.25, 0.7112], ["F", "8d", 0.1307, 0.0269, 0.654], ["F", "8d", 0.1754, 0.5273, -0.0056]], "relaxed_in": "r²SCAN", "starting_structure": "a measured one from the Crystallography Open Database"}, "values": {"filled_shells": {"K 3p": {"electrons_per_atom": 6.0, "centre_eV": -8.89, "lower_mark_eV": -8.9, "upper_mark_eV": -8.9}, "Si 3p": {"electrons_per_atom": 0.6, "centre_eV": -3.87, "lower_mark_eV": -4.0, "upper_mark_eV": -3.3}, "F 2p": {"electrons_per_atom": 5.7, "centre_eV": -1.77, "lower_mark_eV": -4.2, "upper_mark_eV": -0.2}}, "shares_within_0.3_eV_of_the_valence_band_top_percent": {"F 2p": 100}, "shares_within_0.3_eV_of_the_conduction_band_bottom_percent": {"F 2p": 2, "the rest": 98}, "shares_of_the_highest_filled_state_percent": {"F 2p": 100}, "shares_of_the_lowest_empty_state_percent": {"F 2p": 1, "the rest": 99}}, "ground_state": {"method": "r²SCAN", "program": "our DFT code", "energy_above_hull_meV_per_atom": 6, "magnetic_order": "none"}, "notes_on_the_results": {"notes": ["The highest energy at which K 3p holds most of the states is −8.85 eV, and the next band begins 2.70 eV above that.", "The rest of the states lies in shells that aren't named, such as most elements' outer s, or in no orbital, as between the atoms. At the conduction-band bottom it is so large that the named shells are a poor description. Most metals' empty p shells aren't projected on, so their neighbours' counts and shares take in part of that weight."]}, "run_times": {"this_property": ["Our DFT code, r²SCAN single point with density of states (36 atoms, 45 k-points, 396-point k-mesh for the density of states): 59 s on 16 vCPUs (AMD EPYC)."]}}